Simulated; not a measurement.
{"formula": "EuZn2Sn2", "space_group": "P2_1/m", "property": "Bader charges", "method": {"name": "r²SCAN, with Bader's analysis of the density", "program": "our DFT code", "known_error": "In our tests on over 100 crystals, our DFT code's and VASP's mean charges of an element differed by 0.01 e in the median, and by about 0.3 e at most, in perchlorates, where our DFT code's match a calculation with all the electrons."}, "notes": ["Sites are numbered by element in the order of the structure's list, and are given only where an element's atoms differ by 0.05 e or more.", "A Bader charge is not an oxidation state: in a salt it's usually smaller, and in an alloy it also counts how the atoms share the space.", "Our own script averages the atoms' charges, and gives any maximum of the density on a bond between two like atoms of a non-metal or metalloid to those atoms.", "Electrons between the atoms, as in an electride, count as an atom's unless the density has a maximum there.", "The values leave out spin–orbit coupling.", "The remaining notes are on the crystal's structure and ground state.", "r²SCAN puts Eu's filled 4f levels too high, which narrows the gap of a compound of divalent Eu or closes it, and its volume can be 5% too small.", "r²SCAN can choose the wrong magnetic order in a metal."], "caution": "The crystal's structure or ground state is in some doubt; see the notes after the results.", "values": {"mean_charges_e": {"Eu": 1.32, "Zn": -0.12, "Sn": -0.54}, "charges_of_unlike_sites_e": {"Zn1": -0.2, "Zn2": -0.05, "Sn1": -0.67, "Sn2": -0.4}, "mean_basin_volumes_Å3": {"Eu": 22.4, "Zn": 18.6, "Sn": 29.1}}, "structure": {"cell": {"a": 4.664, "b": 4.506, "c": 11.212, "beta": 90.95}, "sites": [["Eu", "2e", 0.2264, 0.25, 0.2474], ["Zn", "2e", 0.2501, 0.25, 0.6386], ["Zn", "2e", 0.7987, 0.25, 0.9978], ["Sn", "2e", 0.2976, 0.25, 0.8694], ["Sn", "2e", 0.7471, 0.25, 0.5032]], "relaxed_in": "r²SCAN", "starting_structure": "a calculated one from the Materials Project"}, "ground_state": {"method": "r²SCAN", "program": "our DFT code", "energy_above_hull_meV_per_atom": 11, "magnetic_order": "antiferromagnetic", "kind_of_order_is_decided_in_this_method": false}, "notes_on_the_results": {"notes": ["The remaining notes are on the crystal's structure and ground state.", "The magnetic order is undecided, since the lowest states are too close to rank with confidence."]}, "run_times": {"this_property": ["Our DFT code, r²SCAN single point with Bader charges (20 atoms, 216 k-points, spin-polarised): 87 s on 16 vCPUs (AMD EPYC)."]}}